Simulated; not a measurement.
{"formula": "Sr2CrN3", "space_group": "P-1", "property": "self-trapping of a carrier as a small polaron", "of": {"carrier": "electron"}, "method": {"name": "r²SCAN supercell at one k-point, searched from several distortions in PBEsol, with the carrier's self-interaction avoided by taking its energy from an orbital of the distorted, neutral cell and its forces from a run with a twentieth of it", "program": "VASP 6.6.1, with our DFT code for the permittivities", "known_error": "In 34 cases in oxides and halides, of which only three were free holes, it agreed with measurement on whether a carrier traps itself."}, "notes": ["A starting distortion around a single atom was calculated for Cr, and for no other element.", "Only a few of the crystal's bonds and sites were distorted, so a trap elsewhere isn't ruled out."], "values": {"trapping_energy_eV": 0.0}, "structure": {"cell": {"a": 5.716, "b": 5.952, "c": 6.644, "alpha": 72.94, "beta": 67.99, "gamma": 64.38}, "sites": [["Sr", "2i", 0.0839, 0.1851, 0.1699], ["Sr", "2i", 0.3416, 0.557, 0.3032], ["Cr", "2i", 0.3617, 0.0575, 0.6819], ["N", "2i", 0.1327, 0.3542, 0.7372], ["N", "2i", 0.3089, 0.9163, 0.4923], ["N", "2i", 0.4003, 0.8377, 0.909]], "relaxed_in": "r²SCAN", "starting_structure": "a measured one from the Crystallography Open Database"}, "ground_state": {"method": "r²SCAN", "program": "our DFT code", "energy_above_hull_meV_per_atom": 0, "magnetic_order": "none"}, "notes_on_the_results": {"notes": ["The supercell has 60 atoms, and its images lie 9.5 Å apart. In that cell, at one mean-value k-point, away from Γ, VASP relaxed two starting distortions with PBEsol, in which none bound the electron, and then the likeliest of them with r²SCAN. In r²SCAN, at that k-point, the undistorted cell's lowest empty orbital is 69% on Cr, 16% on Sr and 15% on N, counting only what lies within spheres about the atoms, which would miss much of it if it is s-like.", "No self-trapped electron was found. From the likeliest starting structure it spread too far to count as localised in both functionals, even when the forces that it exerts on the atoms were artificially increased. So the trapping energy is given as 0. A large polaron, wider than the cell, isn't ruled out.", "The remaining notes are on the crystal's structure and ground state.", "At its size, the gap in r²SCAN is typically 20 to 40% too narrow, by our tests, and can be under half the real one."]}, "run_times": {"this_property": ["Our DFT code, r²SCAN single point (12 atoms, 48 k-points): 9 s on 4 vCPUs (AMD EPYC).", "Our DFT code, r²SCAN DFPT Γ-point phonons, permittivity and Born charges with their ground state (12 atoms, 120 k-points, further k-points of its own for the field's response): 59 s on 16 vCPUs (AMD EPYC).", "pydefect, finite-size charge corrections, 3 runs: 2 to 3 s each on 4 vCPUs (Intel Xeon), summing to 7 s."]}}